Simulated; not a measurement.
{"formula": "La3MgCo", "space_group": "C2/m", "property": "Bader charges", "method": {"name": "r²SCAN, with Bader's analysis of the density", "program": "our DFT code", "known_error": "In our tests on over 100 crystals, our DFT code's and VASP's mean charges of an element differed by 0.01 e in the median, and by about 0.3 e at most, in perchlorates, where our DFT code's match a calculation with all the electrons."}, "notes": ["Sites are numbered by element in the order of the structure's list, and are given only where an element's atoms differ by 0.05 e or more.", "A Bader charge is not an oxidation state: in a salt it's usually smaller, and in an alloy it also counts how the atoms share the space.", "Our own script averages the atoms' charges, and gives any maximum of the density on a bond between two like atoms of a non-metal or metalloid to those atoms.", "Electrons between the atoms, as in an electride, count as an atom's unless the density has a maximum there.", "The remaining notes are on the crystal's structure and ground state.", "r²SCAN puts the magnetic metals Cr, Fe and Co too low in energy beside many of their compounds, so one that has been made can seem unstable, most of all where that element is among its competing phases."], "structure": {"cell": {"a": 12.34, "b": 5.76, "c": 9.303, "beta": 112.95}, "sites": [["La", "4i", 0.1006, 0, 0.2261], ["La", "4i", 0.1544, 0, 0.6646], ["La", "4i", 0.3696, 0, 0.0764], ["Mg", "4i", 0.3986, 0, 0.5484], ["Co", "4i", 0.1276, 0, 0.9363]], "relaxed_in": "r²SCAN", "starting_structure": "a calculated one from the Alexandria database"}, "values": {"mean_charges_e": {"La": 0.76, "Mg": -0.8, "Co": -1.48}, "charges_of_unlike_sites_e": {"La1": 0.77, "La2": 0.6, "La3": 0.91}, "mean_basin_volumes_Å3": {"La": 31.1, "Mg": 34.8, "Co": 24.1}}, "ground_state": {"method": "r²SCAN", "program": "our DFT code", "energy_above_hull_meV_per_atom": 74, "magnetic_order": "none"}, "run_times": {"this_property": ["Our DFT code, r²SCAN single point with Bader charges (10 atoms, 288 k-points): 30 s on 16 vCPUs (Intel Xeon)."]}}